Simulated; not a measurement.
{"formula": "Ni4Pt5", "space_group": "C2/m", "property": "relaxed structure and formation energy", "method": {"name": "r²SCAN", "program": "dft", "known_error": "On magnetic metals in our tests, it missed measured formation enthalpies by 0.08 eV per atom and volumes by 2% on average. Its competing phases and elements may have used one too. Put on one zero, their energies agreed within 0.13 meV per atom in nine of ten, but about one magnetic run in fifty ended in another state."}, "notes": ["A learned potential took the relaxation's first steps, and DFT finished it. No distortion of lower symmetry was looked for, except any that an order of spins or orbitals brings, so the crystal may be unstable against one.", "The values with spin–orbit coupling rest on a further run, with no atom moved and the spins started along c. All the others leave it out.", "The hull is built from a list of measured and predicted phases of these elements, in the same method. Most of those were relaxed by a learned potential and then loosely by DFT, which in a few left the potential's cell as it was.", "In our tests the cohesive energies of 22 transition metals missed by 0.4 eV per atom on average, and a compound carries its elements' errors in proportion.", "The states at the Fermi level are averaged over about 0.1 eV.", "A label such as Ni1 counts that element's sites, in the structure's order.", "The formation energy is relative to ferromagnetic fcc Ni and fcc Pt.", "Our list of phases has no other structure of this formula, so none was compared.", "r²SCAN can give a metal moments that are too large, or that the real one lacks, and can choose the wrong order."], "values": {"formation_energy_eV_per_atom": -0.09, "energy_above_hull_meV_per_atom": 39, "cohesive_energy_eV_per_atom": 5.31, "band_gap_eV": 0.0, "states_at_fermi_level_per_eV_per_atom": 1.07, "unenhanced_sommerfeld_coefficient_mJ_per_K2_per_mol_of_atoms": 2.52, "density_g_per_cm3": 16.61, "volume_Å3_per_atom": 13.44, "magnetic_order": "ferromagnetic", "kind_of_order_is_decided_in_this_method": true, "net_moment_μB_per_formula_unit": 5.61, "formation_energy_with_spin_orbit_eV_per_atom": -0.083, "band_gap_with_spin_orbit_eV": 0.0, "states_at_fermi_level_with_spin_orbit_per_eV_per_atom": 1.13, "dimensions_of_bonding": 3, "is_polar": false, "nearest_neighbours_Å": {"Ni–Pt": 2.62}, "neighbours": {"Ni1": "9 Pt at 2.62 to 2.75 Å and 3 Ni (1 at 2.66 and 2 at 2.68 Å) [cuboctahedron]", "Ni2": "8 Pt at 2.62 to 2.71 Å and 4 Ni (1 at 2.62, 1 at 2.66 and 2 at 2.70 Å) [cuboctahedron]", "Pt1": "6 Ni (4 at 2.66 and 2 at 2.68 Å) and 6 Pt (4 at 2.70 and 2 at 2.71 Å) [cuboctahedron]", "Pt2": "7 Ni at 2.62 to 2.71 Å and 5 Pt at 2.62 to 2.71 Å [cuboctahedron]", "Pt3": "7 Ni at 2.62 to 2.75 Å and 5 Pt (1 at 2.65 and 4 at 2.70 Å) [cuboctahedron]"}, "lowest_mixture_of_other_formulas": [{"formula": "NiPt", "space_group": "P4/mmm", "share_of_atoms": 0.667, "formation_energy_eV_per_atom": -0.132, "structure_is_from": "the Materials Project"}, {"formula": "NiPt2", "space_group": "I4/mmm", "share_of_atoms": 0.333, "formation_energy_eV_per_atom": -0.125, "structure_is_from": "Alexandria"}], "energy_above_that_mixture_meV_per_atom": 39}, "structure": {"cell": {"a": 8.441, "b": 3.76, "c": 8.034, "beta": 108.33}, "sites": [["Ni", "4i", 0.3346, 0, 0.1117], ["Ni", "4i", 0.3363, 0, 0.4435], ["Pt", "2a", 0, 0, 0], ["Pt", "4i", 0.0083, 0, 0.3397], ["Pt", "4i", 0.3227, 0, 0.7762]], "relaxed_in": "r²SCAN", "before_relaxation": {"source": "a calculated one from the Alexandria database", "space_group": "C2/m", "cell": {"a": 8.53, "b": 3.778, "c": 8.12, "beta": 108.54}, "sites": [["Ni", "4i", 0.334, 0, 0.1119], ["Ni", "4i", 0.3348, 0, 0.4443], ["Pt", "2a", 0, 0, 0], ["Pt", "4i", 0.0056, 0, 0.3386], ["Pt", "4i", 0.3245, 0, 0.7757]]}}, "notes_on_the_results": {"notes": ["The relaxed crystal is itself among the listed phases, one from Alexandria."]}, "run_times": {"relaxation_and_ground_state": ["The learned potential PET-OMat, first guess at the structure, which DFT may not use (9 atoms): 9 s on 4 vCPUs (AMD EPYC).", "r²SCAN single point, 19 runs: from 10 s (9 atoms, 384 k-points, light settings) to 4.1 min (9 atoms, 735 k-points, spin-polarised) on 4 vCPUs, summing to 26 min.", "r²SCAN single point, 20 runs (spin-polarised): from 9 s (9 atoms, 384 k-points, light settings) to 1.8 min (18 atoms, 192 k-points, light settings) on 16 vCPUs, summing to 9.4 min.", "r²SCAN single point (18 atoms, 392 k-points, spin-polarised): 4 s on one H100 GPU.", "r²SCAN relaxation, 3 runs (spin-polarised): from 15 s (9 atoms, 320 k-points, 5 steps) to 65 s (18 atoms, 160 k-points, 6 steps) on 16 vCPUs, summing to 1.8 min.", "r²SCAN relaxation, 2 runs (9 atoms, spin-polarised): 4 s (320 k-points, 5 steps) and 4 s (735 k-points, 4 steps) on one H100 GPU.", "r²SCAN single point, 5 runs (9 atoms, 384 k-points, spin-polarised, light settings): 14 to 25 s each on 16 vCPUs, summing to 84 s.", "r²SCAN single point, 2 runs (9 atoms, 384 k-points, spin-polarised, light settings): 60 to 87 s each on 4 vCPUs.", "r²SCAN single point with band energies, 2 runs (9 atoms, 784 k-points, bands at 273 k-points, spin-polarised): 32 to 57 s each on 16 vCPUs.", "r²SCAN single point with density of states (9 atoms, 192 k-points, 1,536-point k-mesh for the density of states, spin-polarised): 63 s on 4 vCPUs (Intel Xeon Platinum 8175M).", "r²SCAN+SOC single point with density of states (9 atoms, 192 k-points, 1,536-point k-mesh for the density of states): 5.7 min on 16 vCPUs (Intel Xeon).", "Together these used 7.3 vCPU-hours and 13 s of an H100."]}}